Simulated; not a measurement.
{"formula": "Y2Te3", "space_group": "Fddd", "property": "large polarons", "method": {"name": "r²SCAN+rVV10, by Fröhlich's model and Feynman's solution of it, from the band masses, the Born charges and the vibrations at Γ, with the response to a field in r²SCAN", "program": "dft", "known_error": "In our tests on six simple semiconductors and halides, the electrons' coupling lay within 20% of the value that follows from measurements in five (listed by Devreese, arXiv:cond-mat/0004497) and was half of it in CuCl (whose measured phonon we took from memory), and holes, edges of d or f bands and compounds of Pb, Bi or Po weren't tested."}, "notes": ["Spin–orbit coupling is left out. Where an edge is made of the levels of Te, other than s levels, it can change that carrier's mass severalfold, and the other values change with the mass.", "Masses are in electron masses, at the polar phonons' energy from each band edge, and α is the Fröhlich coupling. The model leaves out short-range forces, which can trap a carrier whatever its α.", "Here k is in the reciprocal vectors of the cell that is given.", "The remaining notes are on the crystal's structure and ground state.", "Without spin–orbit coupling, a narrow gap in r²SCAN+rVV10 of a compound of Sb, Te, Hg or Tl can be too wide as well as too narrow.", "With spin–orbit coupling a gap in r²SCAN+rVV10 is usually too narrow, so it needn't be nearer the real one than the gap without."], "caution": "Some of these results are doubtful; see the notes after them.", "values": {"electron_frohlich_coupling": null, "electron_polaron_binding_meV": null, "electron_polaron_mass_m_e": null, "hole_frohlich_coupling": 0.941, "hole_polaron_binding_meV": 22, "hole_polaron_mass_m_e": 0.52, "mean_longitudinal_polar_phonon_meV": 23}, "structure": {"origin_choice": 2, "cell": {"a": 8.683, "b": 12.256, "c": 26.016}, "sites": [["Y", "16g", 0.125, 0.125, 0.042], ["Y", "16g", 0.125, 0.125, 0.3755], ["Te", "16e", 0.3774, 0.125, 0.125], ["Te", "32h", 0.1242, 0.3757, 0.2081]], "relaxed_in": "r²SCAN+rVV10", "starting_structure": "a calculated one from the Materials Project"}, "ground_state": {"method": "r²SCAN+rVV10", "program": "dft", "energy_above_hull_meV_per_atom": 0, "magnetic_order": "none"}, "notes_on_the_results": {"notes": ["ε∞ is 8.23 and ε₀ is 16.5, and 1/ε∞ − 1/ε₀, as a mean over directions, is 0.0608. The longitudinal polar modes that screen most lie between 21 and 25 meV.", "Electrons, at the zone-boundary point k = (0, 1, 0): the conductivity mass is 0.34, and α uses ⟨√m⟩² = 0.38, over 2 bands. Summed over the polar modes, α is 0.90, and with a mean phonon of 23 meV the length √(ħ/2mω) is 20.9 Å. The polaron is bound by 21.3 meV, and its mass is 0.41. By direction and band, the masses run from about 0.24 to 1.2 or more, so one mass stands for them only roughly. None of these numbers for the electrons counts as a value, since in r²SCAN+rVV10 another valley at Γ, or a flat stretch of the band, lies within 0.05 eV of their edge, and the model leaves that out.", "Holes, at Γ: the conductivity mass is 0.44, and α uses ⟨√m⟩² = 0.41, over 3 bands. Summed over the polar modes, α is 0.94, and with a mean phonon of 23 meV the length √(ħ/2mω) is 20.1 Å. The polaron is bound by 22.2 meV, and its mass is 0.52. By direction and band, the masses run from about 0.15 to 0.68 or more, so one mass stands for them only roughly.", "With so narrow a calculated gap, ε∞ and a light band's mass can be far off, and the polarons' values with them.", "The remaining notes are on the crystal's structure and ground state.", "The ground state's band edges weren't searched for again with spin–orbit coupling, so its gap with that may be too wide."]}, "run_times": {"this_property": ["r²SCAN+rVV10 finite-difference Γ-point phonons with their ground state (20 atoms, 32 k-points): 4.2 min on 16 vCPUs (AMD EPYC).", "r²SCAN DFPT permittivity and Born charges with their ground state (20 atoms, 32 k-points, 216-point k-mesh for the density and further k-points of its own for the field's response): 3.5 min on 16 vCPUs (AMD EPYC).", "r²SCAN+rVV10 single point with band energies, 4 runs (20 atoms, 32 k-points): from 8 s (bands at 4 k-points) to 26 s (bands at 56 k-points) on 16 vCPUs (AMD EPYC), summing to 68 s.", "Together these used 2.4 vCPU-hours."]}}